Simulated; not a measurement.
{"material": "amorphous Zn₃₈Sn₃₇In₂₅ oxide", "nominal_atomic_percent": {"In": 10.02, "O": 59.92, "Sn": 14.83, "Zn": 15.23}, "how_its_cells_were_made": "The learned potential PET-MAD-S 1.6 cooled 6 melts of about 100 atoms (starting temperature 3000 to 3700 K) at 67 to 81 K/ps, with its pressure corrected to DFT's, to 45% of their starting temperature, and then to 300 K in a few ps. VASP, in r²SCAN+rVV10 without spin, then relaxed each glass's atoms and volume at 0 K. Springs kept the hot anions from pairing. So fast a quench leaves more disorder than a real glass has, and the composition may really crystallise or unmix.", "cells": 6, "density": {"method": "The volume that VASP's r²SCAN+rVV10 gave after the learned potential's quench.", "known_error": "It was 4% from the measured density (root mean square) in 45 oxide glasses and dense films.", "g_per_cm3": 6.42}, "thermal_conductivity": {"method": "Calculated by the harmonic theory of Allen and Feldman, in r²SCAN+rVV10 without spin, by our plane-wave PAW DFT code. That relaxed each cell's atoms again at its volume, to 0.003 eV/Å, and found its force constants by perturbation theory, at 500 eV and Γ. They were interpolated to 4×4×4 wavevectors, with the long-ranged forces of the Born charges. A mode's diffusivity sums its couplings to the others by the heat flux, and we gave that sum's delta function a Gaussian's standard deviation of 0.99 to 1 meV, which is four spacings of the lower half of the modes. The modes have Bose–Einstein statistics, and the structure is frozen at every temperature. Anharmonicity, the long free paths of sound waves, any electrons' heat and a film's interfaces are left out.", "known_error": "It usually reads low, and it failed its check on films. For about 55 bulk oxide glasses at room temperature, it gave a median 0.8 of the measured value, and 0.65 to 1.1 for eight in ten. About a quarter of those were measured as diffusivities, which we multiplied by our own heat capacities. For 19 oxide and nitride films the median was 0.8 too, but that range was 0.5 to 1.6, and it predicted the changes between one laboratory's films no better than assuming none. In–Zn and In–Ga–Zn oxides read 0.45 to 0.75, and no oxide of Hf or Zr could be checked. Other temperatures are nearly unchecked, and the cold values can be much lower still, as Si₃N₄'s was at 100 K.", "numerical_tests": "In tests on three to fourteen oxide cells each, other k-points, a higher cutoff or HSE06 moved the value at 300 K by under 2%. Twice the atoms moved Al₂O₃'s by 2%, and SiO₂'s by −1 ± 8%. VASP's force constants, with our own sum, agreed within 3% in two cells.", "cautions": ["Some of these results are doubtful; see the notes after them."], "at_300_k_w_per_m_k": 0.792, "its_standard_error_over_the_cells": 0.02, "by_cell_at_300_k_w_per_m_k": {"1": 0.757, "2": 0.779, "3": 0.874, "4": 0.771, "5": 0.714, "6": 0.855}, "thermal_diffusivity_at_300_k_mm2_per_s": 0.307, "by_temperature_w_per_m_k": {"100 K": 0.444, "150 K": 0.584, "200 K": 0.68, "250 K": 0.746, "300 K": 0.792, "400 K": 0.847, "500 K": 0.876, "600 K": 0.894}, "notes_on_the_results": {"cautions": ["In cell 2, the Bragg reflections are near or over our limit for a glass, so there may be some crystalline order."]}}, "minimum_thermal_conductivity": {"method": "Cahill and Pohl's formula, for comparison, with the speeds of sound from Voigt's averages of VASP's r²SCAN+rVV10 elastic constants. For those a learned potential proposed how the ions follow a strain.", "known_error": "For about 75 oxides and nitrides, the value at 300 K was a median 1.0 times the measured one, and 0.7 to 1.6 for eight in ten. Such cells' Young's moduli average about a fifth under the measured ones, so the speeds are probably a tenth low.", "longitudinal_and_transverse_speeds_km_per_s": [5.05, 2.54], "at_300_k_w_per_m_k": 0.93, "at_high_temperature_w_per_m_k": 1.0}, "thermodynamics": {"method": "Our harmonic sums over the same r²SCAN+rVV10 modes of our DFT code, at constant volume.", "known_error": "They weren't checked against measurements. They leave out anharmonicity, expansion, the glass transition and the configurational entropy.", "heat_capacity_j_per_g_k": {"100 K": 0.18, "150 K": 0.261, "200 K": 0.323, "250 K": 0.368, "300 K": 0.401, "400 K": 0.442, "500 K": 0.464, "600 K": 0.478}, "vibrational_entropy_at_300_k_j_per_k_and_mole_of_atoms": 21.6, "zero_point_energy_mev_per_atom": 62.8}, "vibrations": {"method": "Our sums over the same harmonic r²SCAN+rVV10 modes and Allen–Feldman diffusivities of our DFT code, with the cells pooled. A participation ratio is 1 where all atoms share a mode's energy equally.", "known_error": "They weren't checked against measurements. In four cells of various glasses, VASP's wavenumbers agreed within about 5 cm⁻¹ (root mean square). So small a cell describes the lowest band poorly, and overstates a localised mode's participation ratio.", "columns": ["per cent of the modes", "their mean diffusivity in mm²/s", "per cent of the conductivity at 300 K", "their mean participation ratio at Γ", "per cent of the infrared intensity at Γ, by the Born charges of every cell"], "by_wavenumber_per_cm": {"0 to 50": [1.7, 0.848, 6.1, 0.15, 0.3], "50 to 100": [9.1, 0.442, 16.4, 0.27, 1.3], "100 to 150": [12.2, 0.393, 19.4, 0.32, 2.3], "150 to 200": [10.0, 0.382, 15.0, 0.37, 4.5], "200 to 250": [8.9, 0.303, 10.2, 0.38, 5.5], "250 to 300": [7.3, 0.201, 5.3, 0.35, 7.5], "300 to 350": [6.1, 0.191, 4.0, 0.29, 10.2], "350 to 400": [6.4, 0.204, 4.2, 0.25, 13.8], "400 to 450": [6.4, 0.244, 4.7, 0.26, 15.8], "450 to 500": [6.6, 0.261, 4.7, 0.26, 11.6], "500 to 550": [6.1, 0.249, 3.8, 0.26, 8.8], "550 to 600": [5.9, 0.219, 3.0, 0.22, 7.0], "600 to 650": [5.2, 0.184, 2.0, 0.19, 4.7], "650 to 700": [4.2, 0.122, 0.9, 0.13, 3.5], "700 to 750": [2.8, 0.056, 0.3, 0.07, 1.9], "750 to 800": [1.0, 0.022, 0.0, 0.03, 1.0], "800 to 850": [0.1, 0.014, 0.0, 0.01, 0.1]}}, "dielectric_response": {"method": "Perturbation theory in r²SCAN+rVV10 by our DFT code, on a shifted 2×2×2 mesh, with the ions' part from the harmonic modes at Γ. One soft mode can dominate that part in a cell, so these are medians over every cell.", "known_error": "These weren't themselves checked against measurements. In 356 oxide cells both constants were a median 2% above those of a method in VASP, whose static constant erred by about 25% against measured oxides. That one was 1.6 to 1.8 times too high for five of nine films with much La or Zr, and only 0.4 to 0.6 of the four highest measured constants, those of Nb₂O₅, SrTa₂O₆, LaLuO₃ and a bismuth borate.", "electronic_dielectric_constant": 4.34, "static_dielectric_constant": 16.1, "mean_born_charges_e": {"In": 3.31, "O": -2.09, "Sn": 4.0, "Zn": 2.17}}, "run_times": ["r²SCAN+rVV10 relaxation, perturbation theory with a field and Allen–Feldman sums in our DFT code, 6 runs (97 to 102 atoms): 600 to 724 s each on 16 vCPUs (AMD EPYC)."]}